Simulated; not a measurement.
{"material": "GaN with Be on 25% of the cation sites and Ge on 25% of the cation sites, stress-free", "wanted": "its permittivity, stiffness and piezoelectric constants", "series": ["GaN with 12 Be on cation sites and 12 X on cation sites, in a cell of 48 formula units, stress-free: the element X changes", "GaN with n Be on cation sites and n Ge on cation sites, in a cell of 48 formula units, stress-free: the number n changes", "GaN with 12 X on cation sites and 12 Ge on cation sites, in a cell of 48 formula units, stress-free: the element X changes"], "method": "Plane-wave PAW DFT in our DFT code, at 0 K, in a neutral periodic cell of 48 formula units, Ga24Be12Ge12N48, with a smooth cutoff centred at 570 eV (510 in HSE06). Structures were searched with the learned potential PET-MAD, and relaxed on the forces of r²SCAN+rVV10. The cations are in one fixed quasi-random arrangement. The cell's a and c are relaxed, and it keeps its hexagonal shape. Values in r²SCAN, PBEsol, LDA and HSE06 are each relaxed again in that functional, on its own lattice. Gaps are between the last filled and the first empty level on four k-points that include Γ, after a search for lower electronic states. Optical permittivities and Born charges are by perturbation theory, on k-points that our DFT code refines. The ions' harmonic response, the stiffness and the Berry phases are by finite differences on a shifted 2×2×2 k-mesh, and in HSE06 on those four points.", "definitions": "Permittivities are relative and at fixed strain, stiffnesses are at fixed field, and piezoelectric constants are the proper ones. All are those of one domain, with no part from moving walls, hopping defects or a change of phase. Axis 3 is c, from a cation to the anion that it bonds along c, and the tensors are averaged about it. d33f = e33/C33 and e31f = e31 − e33·C13/C33 are a clamped film's, kt² = e33²/(e33² + ε₀·ε33·C33), and the sound speed is the longitudinal one at open circuit. The effective polar frequency is that at which one vibration with all the Born charges' strength would give the ions' part of the permittivity. The shifts are means along axis 3, for a field or a strain along it, and linearity is tested only there. Coordinations are Hoppe's effective ones.", "known_errors": ["Mean errors of r²SCAN+rVV10 against measurements at room temperature, with marks that were set beforehand: undoped wurtzites' stiffness, 5% on 15 values (mark 10%); undoped wurtzites' piezoelectric constants, 17% on 6 values (mark 20%); undoped wurtzites' static permittivity, 8% on 5 values (mark 15%); d33 in wurtzite alloys other than AlScN, 57% on 4 values (mark 30%), which misses; their gain in d33, 37% on 6 changes with doping (mark 50%); wurtzites' optical permittivity, 12% on 11 values (mark 10%) and 37% on 5 changes with doping (mark 50%), which misses.", "For GaN alone, the sizes were off by these amounts: static permittivity +0 to +1% (2 values); stiffness −2 to +5% (5 values); optical permittivity +1% (1 value).", "Most alloys' measured values are films' or resonators', and laboratories differ by up to about half, so that error may not all be the method's. Strained films, GaN's piezoelectric constants and hosts other than AlN, GaN and ZnO weren't checked against measurements.", "Against denser k-meshes, in three alloys, the semilocal permittivities, stiffnesses and e33 moved by 0.2% at most, and the shears' e by under 2%.", "In 8 polar cells VASP, along our DFT code's patterns of shifts, differed on average by 12.6% in the ions' part of ε33, 1.2% in e33 and 0.3% in C33.", "In 12 nitride alloys, the standard deviation between two or three quasi-random arrangements was 0 to 8% in e33, 1 to 12% in d33f and 0 to 5% in ε33."], "phases": {"wurtzite": {"static_permittivity_33": {"r²SCAN+rVV10": 11.0, "r²SCAN": 11.09, "PBEsol": 11.63, "LDA": 11.18, "HSE06": 10.76}, "static_permittivity_11": {"r²SCAN+rVV10": 10.04, "r²SCAN": 10.12, "PBEsol": 10.55, "LDA": 10.18, "HSE06": 9.85}, "optical_permittivity_33": {"r²SCAN+rVV10": 5.44, "r²SCAN": 5.42, "PBEsol": 5.93, "LDA": 5.76, "HSE06": 5.15}, "optical_permittivity_11": {"r²SCAN+rVV10": 5.27, "r²SCAN": 5.26, "PBEsol": 5.74, "LDA": 5.58, "HSE06": 5.01}, "e33_C_per_m2": {"r²SCAN+rVV10": 0.53, "r²SCAN": 0.45, "PBEsol": 0.55, "LDA": 0.62, "HSE06": 0.52}, "e31_C_per_m2": {"r²SCAN+rVV10": -0.26, "r²SCAN": -0.22, "PBEsol": -0.29, "LDA": -0.33, "HSE06": -0.24}, "e15_C_per_m2": {"r²SCAN+rVV10": -0.18, "r²SCAN": -0.14, "PBEsol": -0.19, "LDA": -0.22, "HSE06": -0.16}, "d33_pm_per_V": {"r²SCAN+rVV10": 1.6, "r²SCAN": 1.4, "PBEsol": 1.8, "LDA": 1.9, "HSE06": 1.6}, "d31_pm_per_V": {"r²SCAN+rVV10": -0.8, "r²SCAN": -0.7, "PBEsol": -1.0, "LDA": -1.0, "HSE06": -0.8}, "d15_pm_per_V": {"r²SCAN+rVV10": -1.7, "r²SCAN": -1.3, "PBEsol": -1.9, "LDA": -2.1, "HSE06": -1.4}, "d33f_pm_per_V": {"r²SCAN+rVV10": 1.27, "r²SCAN": 1.11, "PBEsol": 1.4, "LDA": 1.49, "HSE06": 1.27}, "e31f_C_per_m2": {"r²SCAN+rVV10": -0.38, "r²SCAN": -0.32, "PBEsol": -0.41, "LDA": -0.47, "HSE06": -0.35}, "thickness_coupling_kt2_percent": {"r²SCAN+rVV10": 0.7, "r²SCAN": 0.5, "PBEsol": 0.7, "LDA": 0.9, "HSE06": 0.7}, "C33_GPa": {"r²SCAN+rVV10": 412, "r²SCAN": 406, "PBEsol": 391, "LDA": 417, "HSE06": 409}, "C11_GPa": {"r²SCAN+rVV10": 373, "r²SCAN": 368, "PBEsol": 353, "LDA": 375, "HSE06": 372}, "C12_GPa": {"r²SCAN+rVV10": 122, "r²SCAN": 118, "PBEsol": 116, "LDA": 125, "HSE06": 119}, "C13_GPa": {"r²SCAN+rVV10": 90, "r²SCAN": 87, "PBEsol": 86, "LDA": 92, "HSE06": 91}, "C44_GPa": {"r²SCAN+rVV10": 107, "r²SCAN": 107, "PBEsol": 100, "LDA": 105, "HSE06": 109}, "sound_speed_along_c_km_per_s": {"r²SCAN+rVV10": 8.62, "r²SCAN": 8.57, "PBEsol": 8.41, "LDA": 8.58, "HSE06": 8.59}, "gap_eV": {"r²SCAN+rVV10": 2.33, "r²SCAN": 2.33, "PBEsol": 1.83, "LDA": 2.02, "HSE06": 3.25}, "lattice_constants_A": {"r²SCAN+rVV10": [3.079, 5.016], "r²SCAN": [3.085, 5.026], "PBEsol": [3.082, 5.025], "LDA": [3.055, 4.983], "HSE06": [3.083, 5.013]}, "what_explains_them_in_r²SCAN+rVV10": {"c_over_a": 1.629, "mean_u": 0.3762, "least_and_most_buckling_of_a_column_A": [0.55, 0.77], "volume_per_cation_site_A3": 20.59, "density_g_per_cm3": 5.588, "by_element": {"Ga": {"coordination": 3.9, "bond_A": 1.929, "bader_charge_e": 1.66, "born_charge_11_33_e": [2.62, 2.75], "shift_against_N_pm_per_MV_per_cm": 0.24, "shift_against_N_pm_per_percent_of_strain": 0.89}, "Be": {"coordination": 3.8, "bond_A": 1.794, "bader_charge_e": 1.73, "born_charge_11_33_e": [1.84, 1.91], "shift_against_N_pm_per_MV_per_cm": 0.25, "shift_against_N_pm_per_percent_of_strain": -0.09}, "Ge": {"coordination": 3.9, "bond_A": 1.867, "bader_charge_e": 2.06, "born_charge_11_33_e": [3.07, 3.3], "shift_against_N_pm_per_MV_per_cm": 0.22, "shift_against_N_pm_per_percent_of_strain": 0.63}, "N": {"coordination": 3.9, "bond_A": 1.877, "bader_charge_e": -1.78, "born_charge_11_33_e": [-2.54, -2.67]}}, "largest_shear_stress_that_the_held_shape_leaves_GPa": 0.5, "effective_polar_frequency_11_33_per_cm": [566, 551], "ions'_part_of_the_permittivity_33": {"linear": 5.56, "between fields of ±1 MV/cm": 5.57}, "with_the_ions_clamped": {"e33_C_per_m2": -0.81, "C33_GPa": 498}, "ions'_part_of_e33_C_per_m2": {"linear": 1.34, "between strains of ±0.5%": 1.33}}}}, "changes": {"from": "GaN, stress-free", "the wurtzite phase's static permittivity along c": {"r²SCAN+rVV10": 0.46, "r²SCAN": 0.46, "PBEsol": 0.44, "LDA": 0.48, "HSE06": 0.48, "methods_agree_on_the_sign": "yes"}, "the wurtzite phase's e33, in C/m²": {"r²SCAN+rVV10": -0.26, "r²SCAN": -0.28, "PBEsol": -0.2, "LDA": -0.19, "HSE06": -0.25, "methods_agree_on_the_sign": "yes"}, "the wurtzite phase's d33 with its plane clamped, in pm/V": {"r²SCAN+rVV10": -0.69, "r²SCAN": -0.71, "PBEsol": -0.56, "LDA": -0.49, "HSE06": -0.65, "methods_agree_on_the_sign": "yes"}, "the wurtzite phase's thickness coupling kt², in %": {"r²SCAN+rVV10": -0.9, "r²SCAN": -0.9, "PBEsol": -0.8, "LDA": -0.8, "HSE06": -0.9, "methods_agree_on_the_sign": "yes"}, "the wurtzite phase's C33, in GPa": {"r²SCAN+rVV10": 8, "r²SCAN": 7, "PBEsol": 9, "LDA": 8, "HSE06": 8, "methods_agree_on_the_sign": "yes"}}, "r²SCAN+rVV10_structure_of_the_wurtzite_phase": {"cell_A": [[9.236, 0.0, 0.0], [0.0, 10.664, 0.0], [0.0, 0.0, 10.032]], "fractional_positions": {"Ga": "0.0088 0.9959 0.0056; 0.1715 0.2481 0.0079; 0.0103 0.9999 0.4970; 0.1727 0.2433 0.4992; 0.0122 0.1611 0.7495; 0.1798 0.4142 0.7532; 0.0022 0.6724 0.2451; 0.0093 0.4995 0.5010; 0.0099 0.6713 0.7516; 0.3161 0.1568 0.2490; 0.4865 0.4140 0.2452; 0.4881 0.2419 0.5132; 0.4863 0.9264 0.2456; 0.4791 0.9266 0.7541; 0.8343 0.2420 0.0004; 0.6635 0.9988 0.5011; 0.8395 0.2437 0.4979; 0.6579 0.1695 0.7521; 0.8341 0.4142 0.7495; 0.6576 0.4989 0.9922; 0.8418 0.9266 0.2436; 0.6620 0.4944 0.5089; 0.8364 0.7556 0.5024; 0.6608 0.6640 0.7527", "Be": "0.0161 0.1621 0.2541; 0.1698 0.4090 0.2486; 0.1706 0.9283 0.2480; 0.1786 0.9232 0.7490; 0.3311 0.9997 0.9995; 0.3259 0.0031 0.5094; 0.3295 0.1610 0.7478; 0.4936 0.4126 0.7526; 0.3327 0.4990 0.9960; 0.3350 0.6651 0.7452; 0.6621 0.9969 0.9999; 0.8267 0.7582 0.0005", "Ge": "0.0083 0.5020 0.0018; 0.1755 0.7579 0.9905; 0.1698 0.7642 0.5071; 0.4904 0.2444 0.9870; 0.4987 0.7562 0.9891; 0.3266 0.6599 0.2400; 0.3326 0.4959 0.5080; 0.4969 0.7577 0.5051; 0.6637 0.1644 0.2455; 0.8393 0.4126 0.2497; 0.6703 0.6686 0.2459; 0.8353 0.9188 0.7616", "N": "0.0152 0.0058 0.1961; 0.1557 0.2585 0.1979; 0.0037 0.1659 0.4275; 0.1760 0.4196 0.4288; 0.0048 0.9878 0.6930; 0.1788 0.2473 0.6905; 0.0027 0.1652 0.9391; 0.1740 0.4257 0.9447; 0.0038 0.4959 0.1906; 0.1732 0.7558 0.1826; 0.0090 0.6723 0.4389; 0.1802 0.9164 0.4294; 0.0036 0.5012 0.6905; 0.1818 0.7531 0.6895; 0.9993 0.6717 0.9482; 0.1782 0.9163 0.9274; 0.3187 0.9933 0.1741; 0.4996 0.2466 0.1809; 0.3351 0.1507 0.4379; 0.4932 0.4167 0.4371; 0.3192 0.0080 0.6817; 0.4880 0.2558 0.7003; 0.3326 0.1561 0.9340; 0.4869 0.4145 0.9364; 0.3212 0.4996 0.1797; 0.4986 0.7431 0.1854; 0.3342 0.6664 0.4334; 0.4904 0.9159 0.4403; 0.3444 0.5084 0.6890; 0.4903 0.7474 0.6868; 0.3370 0.6626 0.9336; 0.4995 0.9216 0.9479; 0.6643 0.0035 0.1804; 0.8330 0.2484 0.1950; 0.6625 0.1685 0.4317; 0.8348 0.4200 0.4340; 0.6686 0.9959 0.6923; 0.8354 0.2456 0.6882; 0.6611 0.1590 0.9451; 0.8399 0.4201 0.9449; 0.6703 0.5004 0.1928; 0.8280 0.7506 0.1802; 0.6606 0.6687 0.4350; 0.8332 0.9187 0.4357; 0.6572 0.4933 0.6970; 0.8324 0.7528 0.6930; 0.6695 0.6739 0.9456; 0.8251 0.9127 0.9459"}}, "run_times": ["one phase's search with PET-MAD, and its r²SCAN+rVV10 relaxations in our DFT code, 2 runs (96 atoms): 99 to 156 s each on 8 vCPUs (AMD EPYC, Intel Xeon).", "r²SCAN+rVV10 relaxations and responses to fields and strains, for 1 phase, in our DFT code (96 atoms): 2,764 s on 16 vCPUs (AMD EPYC).", "the phases relaxed again in r²SCAN, in our DFT code, with steps from PET-MAD (96 atoms): 47 s on 8 vCPUs (AMD EPYC).", "r²SCAN relaxations and responses to fields and strains, for 1 phase, in our DFT code (96 atoms): 1,616 s on 16 vCPUs (AMD EPYC).", "the phases relaxed again in PBEsol, in our DFT code, with steps from PET-MAD (96 atoms): 81 s on 8 vCPUs (Intel Xeon).", "PBEsol relaxations and responses to fields and strains, for 1 phase, in our DFT code (96 atoms): 1,218 s on 16 vCPUs (AMD EPYC).", "the phases relaxed again in LDA, in our DFT code, with steps from PET-MAD (96 atoms): 47 s on 8 vCPUs (AMD EPYC).", "LDA relaxations and responses to fields and strains, for 1 phase, in our DFT code (96 atoms): 5,982 s on 16 vCPUs (Intel Xeon).", "HSE06 relaxations and responses to fields and strains, for 1 phase, in our DFT code (96 atoms): 182 s on one H100."]}